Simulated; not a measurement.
{"formula": "NiPtCrO6", "space_group": "P-31c", "property": "Bader charges", "method": {"name": "r²SCAN+U (U = 2.4 eV on Ni and 1 eV on Cr), with Bader's analysis of the density", "program": "our DFT code", "known_error": "In our tests on over 100 crystals, our DFT code's and VASP's mean charges of an element differed by 0.01 e in the median, and by about 0.3 e at most, in perchlorates, where our DFT code's match a calculation with all the electrons."}, "notes": ["A Bader charge is not an oxidation state: in a salt it's usually smaller, and in an alloy it also counts how the atoms share the space.", "Our own script averages the atoms' charges, and gives any maximum of the density on a bond between two like atoms of a non-metal or metalloid to those atoms.", "Electrons between the atoms, as in an electride, count as an atom's unless the density has a maximum there.", "The values leave out spin–orbit coupling.", "The remaining notes are on the crystal's structure and ground state.", "The magnetic orders were compared without spin–orbit coupling, which is strong on Pt, and can change which is lowest.", "r²SCAN+U can choose the wrong magnetic order, or give one to a crystal that really has none."], "caution": "The crystal's structure or ground state is in some doubt; see the notes after the results.", "values": {"mean_charges_e": {"Ni": 1.45, "Pt": 1.83, "Cr": 2.08, "O": -0.89}, "mean_basin_volumes_Å3": {"Ni": 8.6, "Pt": 11.6, "Cr": 6.6, "O": 10.7}}, "structure": {"cell": {"a": 4.997, "c": 8.407}, "sites": [["Ni", "2b", 0, 0, 0], ["Pt", "2c", "1/3", "2/3", 0.25], ["Cr", "2d", "2/3", "1/3", 0.25], ["O", "12i", 0.0115, 0.3535, 0.6272]], "relaxed_in": "r²SCAN+U (U = 2.4 eV on Ni and 1 eV on Cr)", "starting_structure": "a calculated one from the Alexandria database"}, "ground_state": {"method": "r²SCAN+U", "program": "our DFT code", "energy_above_hull_meV_per_atom": 173, "magnetic_order": "ferrimagnetic"}, "notes_on_the_results": {"notes": ["The remaining notes are on the crystal's structure and ground state.", "The crystal comes out as a metal with its U, which suits insulators: a U favours moments, and an order of charges or orbitals that would open a gap can be missed."]}, "run_times": {"this_property": ["Our DFT code, r²SCAN+U single point with Bader charges (18 atoms, 600 k-points, spin-polarised): 40 s on 16 vCPUs (AMD EPYC)."]}}